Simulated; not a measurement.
{"formula": "Ba4Nb2O9", "space_group": "P6_3/m", "property": "point defect", "of": {"defect": "Ti on Nb's site"}, "method": {"name": "HSE06 supercell at one k-point, with the atoms held where r²SCAN left them after a search in PBEsol, and corrected for its size", "program": "VASP 6.6.1, with our DFT code for the band gap and the permittivities, and pydefect 0.10.1 for the correction", "known_error": "Only two deep acceptors' levels were checked, which were 0.06 and 0.13 eV deeper than measured; it binds localised holes less deeply than our study in r²SCAN, by up to 2 eV in the widest gaps."}, "notes": ["Charges from +1 to −1 were calculated, in a supercell of 90 atoms whose images lie 10.5 Å apart. There, at one mean-value k-point, away from Γ, VASP relaxed eight defect structures with PBEsol, and then, with r²SCAN, the best at each charge that the defect held. A relaxation stops, often at its first step in the second functional, once it is predicted to gain under 4 meV more in the first or 8 meV in the second, and that gain is counted. One that runs out of steps may have up to 50 meV left. The size correction (after Kumagai and Oba) uses a static permittivity of 13 to 21 by axis.", "Where Ti has a partly filled d or f shell, its levels are less sure, since its structures and spins are r²SCAN's, and a hybrid too can misplace such a shell.", "This Ti has no valence electron left to give once the defect's charge is −1, so at +1 the further holes are on the host's atoms, some of which may have formed a new bond. Only the nearest neighbours are listed, so longer bonds may be left out.", "In such a compound of Nb, HSE06's gap may be too wide as well as too narrow, and the levels' depths err with it.", "The remaining notes are on the crystal's structure and ground state.", "In a wide-gap oxide of Ti, V, Nb, Ta, Mo or W, the gap in r²SCAN is typically 0 to 15% below the measured edge of absorption, by our tests."], "caution": "Some of these results are doubtful; see the notes after them.", "structure": {"cell": {"a": 6.089, "c": 16.547}, "sites": [["Ba", "2a", 0, 0, 0.25], ["Ba", "2b", 0, 0, 0], ["Ba", "4f", "1/3", "2/3", 0.1351], ["Nb", "4f", "1/3", "2/3", 0.6591], ["O", "6h", 0.4733, 0.0431, 0.25], ["O", "12i", 0.1101, 0.3553, 0.6088]], "relaxed_in": "r²SCAN", "starting_structure": "a calculated one from the Materials Project"}, "values": {"host_band_gap_eV": 5.16, "stable_charges": [1, -1], "transition_levels": [{"charges": "+1/-1", "above_valence_band_eV": 1.5, "below_conduction_band_eV": 3.65}]}, "ground_state": {"method": "r²SCAN", "program": "our DFT code", "energy_above_hull_meV_per_atom": 0, "magnetic_order": "none"}, "notes_on_the_results": {"notes": ["VASP then ran HSE06 on four of the defect's structures and on the perfect cell, with the atoms held. Those are the states that were stable in r²SCAN or might become so, and the hybrid hasn't tested any other charge. The valence-band top is the perfect cell's highest level, moved by r²SCAN's step from its k-point to the true top, and the gap of 5.2 eV is HSE06's by our DFT code.", "As the Fermi level rises through the gap, the defect's charge goes from +1 to −1. (+1/−1) lies 1.50 eV above the valence-band top and 3.65 eV below the conduction-band bottom. It takes more than one electron at once (negative U), and there the charge 0 lies 0.33 eV higher.", "Counting from the valence-band top, the study from r²SCAN's energies, in the same gap, has (+1/0) unsettled at 1.38 eV; (0/−1) at 1.49 eV. That study's energy at a charge of 0 isn't plain r²SCAN's, whose self-interaction tends to spread a carrier. The trapped hole's energy is taken from its orbital, as calculated in the same structure without that carrier.", "At a charge of −1, it has 6 O at 1.85 to 2.22 Å, where Nb had 6 O at 1.89 to 2.17 Å. At a charge of +1, it has 6 O at 1.78 to 2.36 Å, where Nb had 6 O at 1.89 to 2.17 Å, and lies 0.3 Å off the site, and 2 O atoms have moved 0.8 to 1.0 Å off their sites.", "With self-interaction taken out, the study in r²SCAN traps a hole 1.49 eV from the valence-band top, at a charge of 0. Methods can differ by half an eV or more on such a carrier, even on one structure."]}, "run_times": {"this_property": ["Our DFT code, r²SCAN single point (30 atoms, 32 k-points): 15 s on 4 vCPUs (AMD EPYC).", "Our DFT code, HSE06 single point with band energies (30 atoms, 18 k-points, bands at 1 k-point): 1.8 min on 16 vCPUs (AMD EPYC).", "Our DFT code, r²SCAN single point with band energies (30 atoms, 50 k-points, bands at 4 k-points): 17 s on 4 vCPUs (AMD EPYC).", "Our DFT code, r²SCAN DFPT Γ-point phonons, permittivity and Born charges with their ground state (30 atoms, 32 k-points, further k-points of its own for the field's response): 1.8 min on 16 vCPUs (AMD EPYC).", "pydefect, finite-size charge corrections, 17 runs: 2 to 5 s each on 4 vCPUs, summing to 48 s.", "Its runs, timed or not, include those on the perfect crystal, and the semilocal search for the defect's structures."]}}